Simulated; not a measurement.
{"formula": "As2TeSe2", "space_group": "C2/m", "property": "point defect", "of": {"defect": "interstitial H"}, "method": {"name": "r²SCAN+rVV10 supercell at one k-point, searched from several starting structures in PBEsol, corrected for its size, and set against HSE06's band edges", "program": "VASP 6.6.1, with our DFT code for the band edges and the permittivity, and pydefect 0.10.1 for the correction", "known_error": "This sort of defect wasn't checked systematically, but donors' levels deeper than 0.1 eV were 0.4 eV from measured ones on average, and anion vacancies' 0.6 eV; formation energies were 0.5 eV off for Schottky and Frenkel pairs, nearly all in halides, and a like calculation of neutral oxygen vacancies was 0.8 eV off."}, "notes": ["Charges from +1 to −1 were calculated, in a supercell of 50 atoms whose images lie 9.5 Å apart. There, at one mean-value k-point, away from Γ, VASP relaxed 13 defect structures with PBEsol, and then, with r²SCAN+rVV10, the best at each charge that the defect held. A relaxation stops, often at its first step in the second functional, once it is predicted to gain under 4 meV more in the first or 8 meV in the second, and that gain is counted. One that runs out of steps may have up to 50 meV left. The size correction (after Kumagai and Oba) uses a static permittivity of 16 to 173 by axis.", "Only its likeliest places were calculated, so a lower one may have been missed. Only the nearest neighbours are listed, so longer bonds may be left out.", "The remaining notes are on the crystal's structure and ground state.", "Without spin–orbit coupling, a narrow gap in r²SCAN+rVV10 of a compound of Sb, Te, Hg or Tl can be too wide as well as too narrow."], "caution": "Some of these results are doubtful; see the notes after them.", "structure": {"cell": {"a": 14.327, "b": 3.842, "c": 9.507, "beta": 94.86}, "sites": [["As", "4i", 0.1178, 0, 0.4333], ["As", "4i", 0.2952, 0, 0.8632], ["Te", "4i", 0.4738, 0, 0.7213], ["Se", "4i", 0.1373, 0, 0.9653], ["Se", "4i", 0.2662, 0, 0.3298]], "relaxed_in": "r²SCAN+rVV10", "starting_structure": "a calculated one, made by putting other elements into a structure from the Materials Project or the Crystallography Open Database and relaxing it with the learned potential PET-OMat"}, "values": {"stable_charges": null, "transition_levels": null, "formation_energy_with_fermi_level_at_valence_band_top_eV": null, "formation_energy_with_fermi_level_in_mid_gap_eV": null}, "ground_state": {"method": "r²SCAN+rVV10", "program": "our DFT code", "energy_above_hull_meV_per_atom": 2, "magnetic_order": "none"}, "notes_on_the_results": {"notes": ["The band edges are HSE06's, by our DFT code, 1.0 eV apart. Aligned by the mean electrostatic potential, HSE06's valence-band top lies 0.13 eV below r²SCAN+rVV10's, and its conduction-band bottom 0.15 eV above r²SCAN+rVV10's, whose gap is 0.71 eV with the supercell's settings. These values leave out spin–orbit coupling, which narrows the ground state's gap by 0.06 eV. Unless it is said below, a deep level stays put while those edges move, so its depth changes by that edge's shift.", "The defect's levels aren't settled, since at a charge of 0 the whole cell rearranged. Started from the same rearrangement, the perfect supercell falls by 0.11 eV in PBEsol, so at the search's rough settings the crystal itself isn't stable.", "The study goes on without counting those runs of the defect, so none of the numbers below is settled. As the Fermi level rises through the gap, the defect's charge goes from +1 to −1. (+1/−1) isn't settled: at a charge of 0, a state that holds its electron may be missing. Whatever that state's energy, the charges +1 and −1 cross 0.68 eV above the valence-band top and 0.31 eV below the conduction-band bottom, so the donor level is at least that deep. The charge of −1 may not be stable at all, since the state at a charge of 0 may lie lower.", "At a charge of +1, it has 1 Se at 1.48 Å. At a charge of −1, it has 1 As at 1.54 Å, and one As atom has moved 1.2 Å towards it.", "Formation energy, not settled: 1.23 eV with the Fermi level in mid-gap (0.73 eV at the valence-band top and 1.10 eV at the conduction-band bottom), under the conditions of growth that favour the defect most, with a chemical potential, counted from the element at 0 K, of −0.71 eV for H, in equilibrium with H₂ gas at 1000 K and 1 bar. From H₂ gas at 1000 K and 1 bar, whatever else that would form, H⁺ costs 0.73 eV with the Fermi level at the valence-band top.", "At a charge of 0 and −1 at least one starting structure didn't settle, or rearranged the whole cell, and is left out.", "These further numbers aren't settled. By r²SCAN+rVV10's own states, at +1, 0 and −1, (+1/0) lies 0.35 eV inside the conduction band. A carrier in a wide orbital is counted from its band edge there, and moves with it from r²SCAN to HSE06. The energy of so spread a hole depends on the cell. At its one k-point, the perfect crystal's highest filled level lies 0.17 eV below the valence-band top."]}, "run_times": {"this_property": ["Our DFT code, r²SCAN single point, 2 runs (10 atoms): 8 s (40 k-points) and 13 s (144 k-points) on 4 vCPUs (AMD EPYC).", "Our DFT code, r²SCAN single point with band energies (10 atoms, 108 k-points, bands at 158 k-points): 12 s on 16 vCPUs (AMD EPYC).", "Our DFT code, r²SCAN single point with band energies, 4 runs (10 atoms): from 11 s (108 k-points, bands at 11 k-points) to 17 s (80 k-points, bands at 4 k-points) on 4 vCPUs (AMD EPYC), summing to 56 s.", "Our DFT code, HSE06 single point with band energies (10 atoms, 60 k-points, bands at 8 k-points): 3.5 min on 16 vCPUs (AMD EPYC).", "Our DFT code, r²SCAN DFPT Γ-point phonons, permittivity and Born charges with their ground state (10 atoms, 108 k-points, further k-points of its own for the field's response): 2.0 min on 16 vCPUs (AMD EPYC).", "Our DFT code, r²SCAN DFPT Γ-point phonons with their ground state (10 atoms, 432 k-points): 2.4 min on 16 vCPUs (AMD EPYC).", "pydefect, finite-size charge corrections, 13 runs: 2 to 4 s each on 4 vCPUs (Intel Xeon), summing to 40 s.", "Its runs, timed or not, include those on the perfect crystal, and any on an element, but not those behind its hull of competing phases."]}}